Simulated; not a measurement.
{"formula": "MgTiCu4Ga2", "space_group": "P4/mmm", "property": "relaxed structure and formation energy", "method": {"name": "r²SCAN", "program": "dft", "known_error": "On alloys and other crystals with few anions or none in our tests, it missed measured formation enthalpies by 0.05 eV per atom and volumes by 1.5% on average. Its competing phases and elements may have used any of our builds. Put on one zero, their energies agreed within 0.13 meV per atom in nine of ten, but about one magnetic run in fifty ended in another state."}, "notes": ["A learned potential took the relaxation's first steps, and DFT finished it. No distortion of lower symmetry was looked for, except any that an order of spins or orbitals brings, so the crystal may be unstable against one.", "The hull is built from a list of measured and predicted phases of these elements, in the same method. Most of those were relaxed by a learned potential and then loosely by DFT, which in a few left the potential's cell as it was.", "In our tests the cohesive energies of 22 transition metals missed by 0.4 eV per atom on average, and a compound carries its elements' errors in proportion.", "The states at the Fermi level are averaged over about 0.1 eV.", "A label such as Ga1 counts that element's sites, in the structure's order.", "Our list of phases has no other structure of this formula, so none was compared."], "values": {"formation_energy_eV_per_atom": -0.201, "energy_above_hull_meV_per_atom": 60, "cohesive_energy_eV_per_atom": 3.66, "band_gap_eV": 0.0, "states_at_fermi_level_per_eV_per_atom": 0.28, "unenhanced_sommerfeld_coefficient_mJ_per_K2_per_mol_of_atoms": 0.65, "density_g_per_cm3": 7.17, "volume_Å3_per_atom": 13.49, "magnetic_order": "none", "dimensions_of_bonding": 3, "is_polar": false, "nearest_neighbours_Å": {"Cu–Ga": 2.57, "Ti–Cu": 2.57, "Mg–Cu": 2.62}, "neighbours": {"Mg": "8 Cu at 2.62 Å and 6 Ga at 3.00 Å", "Ti": "8 Cu at 2.57 Å and 6 Ga at 3.00 Å", "Cu": "2 Ti at 2.57 Å, 4 Ga (2 at 2.57 and 2 at 2.62 Å), 2 Mg at 2.62 Å and 5 Cu (1 at 2.90 and 4 at 3.00 Å)", "Ga1": "8 Cu at 2.57 Å, 2 Mg at 3.00 Å and 4 Ti at 3.00 Å", "Ga2": "8 Cu at 2.62 Å, 2 Ti at 3.00 Å and 4 Mg at 3.00 Å"}, "lowest_mixture_of_other_formulas": [{"formula": "Mg2Cu3Ga", "space_group": "P6_3/mmc", "share_of_atoms": 0.375, "formation_energy_eV_per_atom": -0.238, "structure_is_from": "Alexandria"}, {"formula": "TiCuGa2", "space_group": "P4/mmm", "share_of_atoms": 0.25, "formation_energy_eV_per_atom": -0.4, "structure_is_from": "OQMD"}, {"formula": "TiCuGa", "space_group": "P6_3/mmc", "share_of_atoms": 0.188, "formation_energy_eV_per_atom": -0.379, "structure_is_by_analogy": true}, {"formula": "Cu", "share_of_atoms": 0.188}], "energy_above_that_mixture_meV_per_atom": 60}, "structure": {"cell": {"a": 4.243, "c": 5.994}, "sites": [["Mg", "1a", 0, 0, 0], ["Ti", "1d", 0.5, 0.5, 0.5], ["Cu", "4i", 0, 0.5, 0.2579], ["Ga", "1b", 0, 0, 0.5], ["Ga", "1c", 0.5, 0.5, 0]], "relaxed_in": "r²SCAN", "before_relaxation": {"source": "a calculated one from the Open Quantum Materials Database", "space_group": "P4/mmm", "cell": {"a": 4.273, "c": 6.042}, "sites": [["Mg", "1a", 0, 0, 0], ["Ti", "1d", 0.5, 0.5, 0.5], ["Cu", "4i", 0, 0.5, 0.2556], ["Ga", "1b", 0, 0, 0.5], ["Ga", "1c", 0.5, 0.5, 0]]}}, "notes_on_the_results": {"notes": ["The formation energy is relative to hcp Mg, ω-Ti (lower in r²SCAN than its usual form), fcc Cu and α-Ga.", "No lower state came from starting with parallel or opposed spins.", "Its electrons could fill whole bands, but these overlap the next by at least 1.65 eV."]}, "run_times": {"relaxation_and_ground_state": ["The learned potential PET-MAD, first guess at the structure, which DFT may not use (8 atoms): 19 s on 4 vCPUs (AMD EPYC).", "r²SCAN single point, 11 runs: from 6 s (8 atoms, 294 k-points, light settings) to 24 s (16 atoms, 144 k-points, spin-polarised, light settings) on 4 vCPUs, summing to 2.3 min.", "r²SCAN single point, 2 runs (16 atoms, spin-polarised, light settings): 9 s (150 k-points) and 11 s (144 k-points) on 16 vCPUs (AMD EPYC).", "r²SCAN relaxation (8 atoms, 384 k-points, 6 steps): 31 s on 4 vCPUs (Intel Xeon).", "r²SCAN single point with band energies (8 atoms, 392 k-points, bands at 207 k-points): 10 s on 4 vCPUs (Intel Xeon).", "Together these used 19 vCPU-minutes."]}}